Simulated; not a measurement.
{"formula": "LaYZnAl", "space_group": "F-43m", "property": "optical response and colour of a metal", "method": {"name": "r²SCAN", "program": "dft", "known_error": "In our tests on 21 metals, its reflectance near 633 nm missed the measured one by 4 percentage points in the median, but by 19 to 28 in copper, TiN and AuAl₂, and in an earlier test by 38 in VN."}, "notes": ["The spectrum is that of independent particles, without local fields or spin–orbit coupling. The free electrons' damping isn't calculated, but taken as 0.1 eV. The transitions between bands are smeared by 0.1 eV, and their lifetimes, which would smooth peaks and dips, are left out.", "A reflectance is a flat surface's at normal incidence, and the colour is that of its mirror reflection in daylight. They and ε are means over polarisations. The film is free-standing and has that mean ε, and the sunlight is AM1.5G. The sphere is far smaller than the wavelength, and a value for a range is a mean over photon energy. The dip is the lowest clear local minimum from 390 to 750 nm, and its place is only rough.", "r²SCAN misplaces the f levels of La, so the transitions from or to them are unreliable.", "The lowest plasmon is taken as the first energy at which ε₁ rises through zero with an ε₂ under 2, or under 5 if that zero is sharp. The strongest peak of energy loss can lie far higher. Over 8 eV ε₁ often grazes zero, so the plasmon can be many eV wide, and another zero could have counted. Its energy hasn't been tested against measurement."], "structure": {"cell": {"a": 7.4}, "sites": [["La", "4a", 0, 0, 0], ["Y", "4b", 0.5, 0.5, 0.5], ["Zn", "4c", 0.25, 0.25, 0.25], ["Al", "4d", 0.75, 0.75, 0.75]], "relaxed_in": "r²SCAN", "starting_structure": "a calculated one from the Alexandria database"}, "values": {"unscreened_plasma_energy_of_free_electrons_eV": 3.24, "lowest_plasmon_eV": 12.28, "interband_onset_eV": null, "reflectance_percent": {"450 nm": 62, "550 nm": 57, "633 nm": 55, "650 nm": 56}, "permittivity_at_633_nm": {"ε1": 0.93, "ε2": 23}, "dip_in_reflectance": {"wavelength_nm": 620, "reflectance_percent": 54}, "interband_ε2": {"0.5 eV": 41, "0.75 eV": 26, "1 eV": 24, "1.25 eV": 23, "1.5 eV": 33, "2 eV": 23, "3 eV": 13, "5 eV": 5.4}, "colour_CIELAB": {"L*": 80, "a*": 1, "b*": -4, "C*": 4}, "sunlight_absorbed_by_an_opaque_piece_percent": 43, "daylight_through_a_10_nm_film_percent": 19, "absorption_of_a_small_sphere_in_water_um2_per_um3": {"400 to 700 nm": 14, "700 to 1350 nm": 4.0}, "mean_interband_ε2_from_800_to_2500_nm": 27}, "ground_state": {"method": "r²SCAN", "program": "dft", "energy_above_hull_meV_per_atom": 47, "magnetic_order": "none"}, "notes_on_the_results": {"notes": ["The mean ε₁ first rises through zero at 0.40 eV, but with an ε₂ of 36 that is too damped to count as a plasmon. The lowest zero that is sharp, or has little loss, is the plasmon at 12.28 eV.", "Up to 8 eV, the mean ε₂ of the transitions between bands has local peaks of 38 at 0.6 eV, 36 at 1.6 eV and 7.8 at 6.3 eV. It is already over 1 at 0.3 eV, the lowest energy that is looked at, so no onset is given. A clear window, in which it stays under 1 just above the plasmon, is looked for only where the plasmon lies under 5 eV.", "Between 0.5 and 5 eV, a small sphere of it in water absorbs with its most prominent peak at 4.68 eV, where its cross-section for each volume is 105 μm² per μm³ and ε is −2.2 + 4.4i. The sphere's plasmon needs ε₁ near −3.5 and a small ε₂."]}, "run_times": {"this_property": ["r²SCAN single point with independent-particle optics (4 atoms, 9×9×9 k-mesh, 66 bands, k·p interpolation between the k-points): 31 s on 4 vCPUs (AMD EPYC)."]}}